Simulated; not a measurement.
{"material": "amorphous SiO₂/largely crystalline HfO₂ with an oxide layer of 75% Tb and 25% Ca", "family": "dipole layers between amorphous silica and largely crystalline hafnia", "design": {"dopant": "Tb", "codopant": "Ca", "share": 25}, "added_cations_1e14_per_cm2": {"Ca": 1.81, "Tb": 5.44}, "method": "Learned potentials made this structure. NEP89 quenched the two films, and PET-MAD relaxed them, and then, with every mass set to 25 u, melted the middle of the stack at 5000 K, held it at 3200 K for 4.5 ps, cooled it to 1400 K in 9 ps and then to 100 K, and relaxed it. r²SCAN in our DFT code at 500 eV (PAW, Γ point, dipole correction) then relaxed it for up to 12 steps, towards 0.12 eV/Å. Atoms tagged 0 stayed where the potentials put them, and those tagged 2 moved as one body. The undoped stacks' and crystalline oxides' values were calculated beforehand in our DFT code, with the same PAW files. A threshold shift is the vacuum step of a blank, which is the same stack with a layer of HfO₂, less this stack's. The learned potential is poor for open 4f shells, so it melted Y in place of Tb, and only the DFT relaxation tells the two apart. There Tb is trivalent, with its 4f electrons held in the core, so their levels are left out of the gap.", "check_against_measurements": "This method missed its check: for six elements, differences between mean shifts were 0.32 V off, where 0.25 was allowed and predicting no change gives 0.44. That supports a large change's direction, and not its size. The other quantities are unchecked. No measured shift was compared for Ca. No measured shift was compared for Tb.", "limits": "There is no silicon channel, gate metal or fixed charge, and the layer was put at the interface by hand. The potentials have no explicit long-range electrostatics. PET-MAD's energies favour large dipoles more than r²SCAN's do, so it probably exaggerates differences between layers. The slab's free faces can set its gap. The melt's height is fixed by an assumed volume for each oxide, which the added thickness mostly repeats.", "note": "This is one small glass. Its step scatters from glass to glass by 0.6 to 1.2 V, depending on the layer, so only the mean of many is a prediction. A state's shares are as our DFT code divides it among the atoms, and another division would give other shares.", "caution": "Some of these results are doubtful; see the notes after them.", "zero_of_the_shifts": "The blank only adds HfO₂ to HfO₂, which should shift nothing, yet its vacuum step lies 0.26 ± 0.05 V from that of the stack with no layer, for an unknown cause. So the zero of these shifts is unsure by about that much, and those from the blank were mostly more negative than the measured ones.", "threshold_shift_of_all_cells_V": {"mean": -0.544, "standard_error": 0.074, "cells": 127, "mean_from_the_stack_with_no_layer": -0.282}, "r2SCAN": {"vacuum_step_hafnia_less_silica_eV": -0.316, "slab_gap_eV": 4.252, "highest_filled_state_shares": {"Si": 0.0, "O": 0.96, "Hf": 0.04, "Tb": 0.0, "Ca": 0.0}, "lowest_empty_state_shares": {"Si": 0.1, "O": 0.62, "Hf": 0.17, "Tb": 0.08, "Ca": 0.03}, "threshold_shift_V": -1.31, "largest_force_left_eV_per_angstrom": 0.071, "dopants": {"Ca": {"effective_coordination_number": 4.35, "oxygen_bond_angstrom": 2.279, "share_of_its_oxygens_on_Si": 0.88, "share_of_its_oxygens_on_Hf": 0.12}, "Tb": {"effective_coordination_number": 4.87, "oxygen_bond_angstrom": 2.249, "share_of_its_oxygens_on_Si": 0.5, "share_of_its_oxygens_on_Hf": 0.61}}, "Si_O_Si_bridges": 40, "oxygens_on_one_Si": 17, "O_O_bonds": 0}, "structure_from_the_learned_potentials": {"cell_angstrom": [10.5, 10.5, 29.0], "elements": "Si Si O O Si O O Si O Si Si Si O O O O Si Si O O O O Si O O O O O Si O Si O O O O O Si O Si O Si O O O O O O O O O Si O Si Si Si Si O Si O O O O O Si Si O O O O O O Si O O O O O O Hf O O O O O Hf O O Hf O Hf O O Hf O O O Hf Hf O Hf Hf O O Hf O O O O Hf Hf O Hf Hf Hf O O O O Hf O O O O O O O Hf O Hf Hf O O Hf O O O O Hf Hf Hf O Hf O O O O Tb Tb Ca Tb O O Ca O O Tb Tb O O O Tb O O", "tags": "1001111011100101110100101010010110101001110001111110100011100001001110101122122121122222211111211212222112122221212111122211111121222121212111221111111111111111111", "positions_angstrom": [[9.078, 2.64, 14.388], [10.06, 7.42, 6.328], [2.42, 7.739, 7.466], [3.682, 8.076, 9.79], [7.04, 2.888, 16.574], [0.768, 3.313, 9.638], [6.293, 5.388, 10.351], [6.4, 3.985, 6.874], [5.495, 10.123, 10.594], [3.221, 1.541, 16.039], [8.38, 2.183, 11.486], [7.18, 6.887, 6.022], [9.618, 8.591, 7.38], [0.464, 2.753, 17.735], [2.889, 2.609, 8.39], [0.758, 9.284, 9.789], [1.018, 2.402, 10.968], [7.575, 4.613, 9.692], [6.654, 5.325, 5.932], [0.417, 5.301, 11.982], [2.307, 5.9, 5.67], [6.117, 7.909, 5.291], [4.946, 4.967, 11.187], [0.992, 3.598, 6.864], [4.077, 4.197, 10.055], [8.722, 7.001, 5.462], [9.77, 7.548, 11.086], [6.251, 1.048, 8.438], [8.091, 9.01, 7.744], [9.387, 1.079, 14.596], [3.432, 8.661, 8.316], [1.783, 0.987, 10.583], [6.138, 9.122, 16.095], [0.709, 1.144, 8.312], [7.702, 3.187, 10.451], [4.889, 4.062, 7.444], [9.534, 5.974, 11.581], [2.571, 5.163, 8.145], [4.986, 8.916, 5.916], [1.823, 7.702, 11.627], [1.522, 0.096, 9.24], [0.052, 9.578, 12.425], [0.806, 8.001, 5.424], [0.138, 6.085, 7.089], [6.625, 2.439, 6.293], [6.336, 9.251, 13.108], [7.676, 0.806, 10.992], [8.569, 6.103, 12.892], [9.992, 2.018, 11.508], [8.886, 5.404, 10.174], [3.396, 7.715, 11.322], [2.778, 10.134, 8.309], [0.502, 8.598, 11.256], [1.266, 2.675, 8.199], [3.678, 4.028, 8.51], [6.469, 0.862, 6.813], [4.085, 6.297, 11.69], [5.236, 9.983, 12.212], [7.984, 2.606, 13.047], [7.447, 4.266, 8.073], [7.717, 10.283, 6.757], [4.834, 8.659, 7.522], [3.55, 8.438, 5.229], [6.764, 0.188, 9.763], [1.484, 5.181, 6.919], [7.299, 7.582, 7.507], [1.859, 2.801, 12.265], [7.742, 9.49, 9.245], [6.054, 4.076, 15.868], [5.354, 0.035, 5.888], [3.95, 8.882, 12.354], [2.321, 7.546, 5.851], [3.832, 2.856, 15.304], [2.988, 1.59, 17.666], [3.671, 4.396, 23.72], [6.116, 7.89, 23.767], [10.419, 9.812, 16.698], [6.436, 6.138, 21.955], [7.553, 0.891, 22.235], [10.481, 6.205, 16.466], [3.715, 6.135, 21.759], [3.086, 4.144, 17.894], [2.938, 7.84, 20.16], [8.97, 9.638, 21.758], [7.553, 4.39, 22.241], [8.924, 7.891, 23.716], [3.67, 0.891, 23.71], [2.304, 7.888, 22.237], [6.111, 0.886, 23.76], [1.093, 4.751, 17.404], [1.898, 6.447, 18.237], [1.741, 1.11, 15.585], [8.774, 9.665, 19.549], [7.79, 4.158, 20.104], [8.918, 0.893, 23.712], [4.952, 6.76, 15.719], [5.966, 7.508, 17.341], [10.218, 6.138, 23.344], [9.963, 8.2, 18.834], [2.304, 4.39, 22.241], [4.969, 9.636, 23.339], [6.435, 2.641, 21.953], [1.19, 9.639, 21.957], [6.46, 2.663, 19.587], [8.026, 2.857, 17.972], [6.115, 4.386, 23.771], [10.238, 4.702, 19.026], [8.963, 2.644, 21.759], [4.967, 6.137, 23.347], [2.301, 0.89, 22.24], [3.714, 2.646, 21.76], [1.015, 8.052, 17.134], [7.556, 7.888, 22.241], [3.396, 2.658, 19.472], [1.185, 6.138, 21.95], [10.113, 0.817, 19.185], [4.931, 3.904, 19.827], [7.616, 8.049, 20.104], [9.5, 2.841, 19.362], [8.922, 4.396, 23.717], [3.717, 9.636, 21.754], [1.184, 2.639, 21.95], [2.383, 0.95, 20.128], [5.755, 2.382, 17.658], [2.355, 5.06, 15.581], [7.605, 10.109, 17.935], [0.98, 0.727, 17.65], [7.698, 1.106, 20.154], [10.217, 9.638, 23.346], [3.386, 5.916, 19.566], [0.866, 7.886, 23.767], [0.86, 0.89, 23.768], [4.966, 2.639, 23.346], [4.925, 0.96, 19.451], [0.865, 4.386, 23.767], [2.308, 4.296, 20.188], [3.674, 7.889, 23.709], [3.49, 9.734, 19.646], [10.215, 2.639, 23.344], [4.206, 4.888, 16.367], [8.669, 8.117, 14.889], [5.714, 0.261, 17.462], [6.44, 9.637, 21.947], [8.964, 6.141, 21.758], [8.336, 3.492, 15.561], [7.663, 6.532, 17.344], [8.636, 6.068, 15.288], [8.386, 9.994, 15.807], [8.371, 8.47, 12.73], [1.622, 4.522, 13.501], [2.02, 9.547, 18.248], [5.151, 4.085, 12.501], [0.875, 0.841, 13.516], [6.866, 1.412, 15.777], [10.426, 3.472, 14.187], [8.8, 6.337, 19.348], [5.595, 2.533, 13.894], [4.804, 6.06, 18.152], [4.935, 9.043, 18.384], [4.764, 0.842, 12.911], [4.27, 8.742, 14.864], [4.279, 0.306, 15.885], [2.344, 8.285, 15.713]]}, "structure_after_r2SCAN": {"cell_angstrom": [10.5, 10.5, 29.0], "elements": "Si Si O O Si O O Si O Si Si Si O O O O Si Si O O O O Si O O O O O Si O Si O O O O O Si O Si O Si O O O O O O O O O Si O Si Si Si Si O Si O O O O O Si Si O O O O O O Si O O O O O O Hf O O O O O Hf O O Hf O Hf O O Hf O O O Hf Hf O Hf Hf O O Hf O O O O Hf Hf O Hf Hf Hf O O O O Hf O O O O O O O Hf O Hf Hf O O Hf O O O O Hf Hf Hf O Hf O O O O Tb Tb Ca Tb O O Ca O O Tb Tb O O O Tb O O", "tags": "1001111011100101110100101010010110101001110001111110100011100001001110101122122121122222211111211212222112122221212111122211111121222121212111221111111111111111111", "positions_angstrom": [[8.993, 2.875, 14.228], [10.06, 7.42, 6.328], [2.42, 7.739, 7.466], [3.672, 8.034, 9.761], [6.887, 3.11, 16.345], [0.777, 3.299, 9.639], [6.274, 5.452, 10.3], [6.4, 3.985, 6.874], [5.434, 10.068, 10.458], [3.03, 1.817, 15.79], [8.276, 2.206, 11.42], [7.18, 6.887, 6.022], [9.618, 8.591, 7.38], [0.366, 2.975, 17.582], [2.889, 2.609, 8.39], [0.755, 9.252, 9.684], [0.932, 2.354, 10.962], [7.533, 4.615, 9.668], [6.654, 5.325, 5.932], [0.483, 5.321, 11.775], [2.307, 5.9, 5.67], [6.117, 7.909, 5.291], [4.944, 4.996, 11.15], [0.992, 3.598, 6.864], [4.085, 4.184, 10.042], [8.722, 7.001, 5.462], [9.78, 7.504, 10.865], [6.251, 1.048, 8.438], [8.091, 9.01, 7.744], [9.358, 1.33, 14.445], [3.432, 8.661, 8.316], [1.724, 0.945, 10.586], [5.945, 9.366, 15.832], [0.709, 1.144, 8.312], [7.566, 3.165, 10.367], [4.889, 4.062, 7.444], [9.575, 5.957, 11.426], [2.571, 5.163, 8.145], [4.986, 8.916, 5.916], [1.804, 7.79, 11.622], [1.513, 0.087, 9.221], [-0.116, 9.548, 12.259], [0.806, 8.001, 5.424], [0.138, 6.085, 7.089], [6.625, 2.439, 6.293], [6.393, 9.537, 12.981], [7.579, 0.807, 10.983], [8.576, 6.132, 12.693], [9.877, 1.998, 11.396], [8.898, 5.325, 10.072], [3.367, 7.706, 11.29], [2.778, 10.134, 8.309], [0.454, 8.578, 11.138], [1.266, 2.675, 8.199], [3.678, 4.028, 8.51], [6.469, 0.862, 6.813], [4.016, 6.276, 11.647], [5.191, 10.05, 12.078], [7.886, 2.732, 12.926], [7.447, 4.266, 8.073], [7.717, 10.283, 6.757], [4.834, 8.659, 7.522], [3.55, 8.438, 5.229], [6.739, 0.17, 9.736], [1.484, 5.181, 6.919], [7.299, 7.582, 7.507], [1.691, 2.686, 12.322], [7.76, 9.492, 9.246], [5.885, 4.274, 15.649], [5.354, 0.035, 5.888], [4.017, 8.838, 12.288], [2.321, 7.546, 5.851], [3.562, 3.14, 15.001], [2.872, 1.804, 17.41], [3.463, 4.645, 23.413], [5.909, 8.139, 23.46], [10.22, 10.053, 16.459], [6.228, 6.387, 21.648], [7.345, 1.139, 21.928], [10.311, 6.416, 16.3], [3.508, 6.384, 21.452], [2.955, 4.384, 17.631], [2.772, 8.096, 19.872], [8.762, 9.887, 21.451], [7.346, 4.638, 21.934], [8.716, 8.14, 23.409], [3.462, 1.14, 23.403], [2.097, 8.136, 21.93], [5.904, 1.135, 23.453], [0.958, 4.985, 17.228], [1.738, 6.707, 17.994], [1.55, 1.361, 15.395], [8.567, 9.906, 19.259], [7.588, 4.413, 19.819], [8.71, 1.141, 23.405], [4.776, 7.021, 15.483], [5.828, 7.766, 17.094], [10.01, 6.387, 23.037], [9.77, 8.44, 18.562], [2.097, 4.638, 21.934], [4.762, 9.885, 23.032], [6.227, 2.889, 21.646], [0.982, 9.888, 21.65], [6.266, 2.908, 19.322], [7.854, 3.082, 17.737], [5.907, 4.634, 23.464], [10.061, 4.919, 18.803], [8.756, 2.892, 21.452], [4.759, 6.386, 23.04], [2.094, 1.139, 21.933], [3.507, 2.895, 21.454], [0.786, 8.28, 16.887], [7.348, 8.137, 21.934], [3.201, 2.914, 19.196], [0.978, 6.387, 21.643], [9.905, 1.036, 18.934], [4.742, 4.161, 19.544], [7.385, 8.291, 19.782], [9.325, 3.066, 19.136], [8.714, 4.645, 23.41], [3.51, 9.885, 21.448], [0.977, 2.888, 21.643], [2.155, 1.194, 19.801], [5.59, 2.597, 17.392], [2.212, 5.367, 15.395], [7.419, 10.309, 17.634], [0.814, 0.941, 17.448], [7.494, 1.334, 19.856], [10.009, 9.886, 23.039], [3.233, 6.171, 19.3], [0.659, 8.135, 23.46], [0.653, 1.139, 23.462], [4.759, 2.888, 23.039], [4.742, 1.217, 19.202], [0.657, 4.635, 23.46], [2.106, 4.563, 19.878], [3.466, 8.138, 23.402], [3.309, 9.984, 19.357], [10.008, 2.888, 23.037], [4.078, 5.156, 16.127], [8.547, 8.246, 14.623], [5.543, 0.502, 17.2], [6.233, 9.886, 21.64], [8.756, 6.389, 21.452], [8.177, 3.689, 15.376], [7.488, 6.733, 17.058], [8.541, 6.165, 15.049], [8.196, 10.169, 15.48], [8.27, 8.465, 12.46], [1.622, 4.556, 13.393], [1.847, 9.752, 17.965], [5.158, 4.135, 12.456], [0.772, 0.683, 13.447], [6.736, 1.62, 15.543], [10.223, 3.886, 14.081], [8.61, 6.556, 19.048], [5.399, 2.486, 13.792], [4.651, 6.331, 17.891], [4.738, 9.303, 18.087], [4.529, 0.878, 12.654], [4.038, 8.973, 14.678], [4.157, 0.658, 15.536], [2.061, 8.61, 15.402]]}, "notes_on_the_results": {"known_limit": "Where our DFT code holds a lanthanide's 4f shell in the core, it uses pslibrary's PAW files with an added f projector. That projector was set by agreement with VASP, so a repeat in VASP isn't wholly independent. "}, "run_times": ["melt and quench of 2 cells with the learned potential PET-MAD, 64 runs (163 atoms): 2,043 to 5,479 s each on 4 vCPUs (AMD EPYC, Intel Xeon).", "r²SCAN relaxation in our DFT code, 127 runs (163 atoms): 131 to 1,026 s each on 16 vCPUs (AMD EPYC, Intel Xeon).", "HSE06 single point in our DFT code, 4 runs (163 atoms): 568 to 912 s each on 16 vCPUs (AMD EPYC, Intel Xeon)."]}